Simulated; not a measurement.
{"formula": "C11H13BrO2Se", "space_group": "Cc", "property": "relaxed structure and formation energy", "method": {"name": "r²SCAN+rVV10", "program": "dft", "known_error": "On molecular and organic crystals with hydrogen in our tests, none with a Hubbard U, it put 14 formation energies 0.1 eV per atom below their measured enthalpies, and made volumes 5% too small, on average. Its competing phases and elements may have used any of our builds. Put on one zero, their energies agreed within 0.13 meV per atom in nine of ten, but about one magnetic run in fifty ended in another state."}, "notes": ["The hull is built from a list of measured and predicted phases of these elements, in the same method. Most of those were relaxed by a learned potential and then loosely by DFT, which in a few left the potential's cell as it was.", "The formation energy leaves out zero-point energy, which matters with so much hydrogen.", "The cohesive energy is relative to free atoms, and not to free molecules.", "An organic compound can lie far above the hull and still keep, since its bonds change only over high barriers.", "The groups are judged by their atoms' distances, and leave out bonds to metals.", "A label such as C1 counts that element's sites, in the structure's order.", "Our list of phases has no other structure of this formula, so none was compared.", "In a crystal of molecules, the gap in r²SCAN+rVV10 was typically 35 to 45% narrower than by G₀W₀ in our tests."], "structure": {"cell": {"a": 9.213, "b": 16.884, "c": 8.385, "beta": 118.94}, "sites": [["C", "4a", 0, 0.0603, 0], ["C", "4a", 0.0155, 0.4115, 0.7453], ["C", "4a", 0.0802, 0.3866, 0.6346], ["C", "4a", 0.1388, 0.4208, 0.9439], ["C", "4a", 0.2451, 0.0793, 0.9788], ["C", "4a", 0.2556, 0.2807, 0.0236], ["C", "4a", 0.2724, 0.1316, 0.5729], ["C", "4a", 0.2852, 0.3654, 0.992], ["C", "4a", 0.3142, 0.1028, 0.8681], ["C", "4a", 0.3464, 0.0721, 0.166], ["C", "4a", 0.4824, 0.1201, 0.9464], ["H", "4a", 0.0349, 0.3592, 0.3631], ["H", "4a", 0.0265, 0.113, 0.0856], ["H", "4a", 0.039, 0.007, 0.0839], ["H", "4a", 0.084, 0.4082, 0.0314], ["H", "4a", 0.1396, 0.2566, 0.9162], ["H", "4a", 0.169, 0.1308, 0.4347], ["H", "4a", 0.183, 0.4821, 0.9721], ["H", "4a", 0.294, 0.0539, 0.2512], ["H", "4a", 0.3268, 0.1908, 0.6067], ["H", "4a", 0.3592, 0.2421, 0.0499], ["H", "4a", 0.366, 0.0886, 0.5845], ["H", "4a", 0.4011, 0.3875, 0.1031], ["H", "4a", 0.3678, 0.4426, 0.4045], ["O", "4a", 0.0789, 0.0667, 0.89], ["O", "4a", 0.2052, 0.1097, 0.6878], ["Se", "4a", 0.3114, 0.363, 0.7696], ["Br", "4a", 0.2357, 0.2711, 0.2498]], "relaxed_in": "r²SCAN+rVV10", "before_relaxation": {"source": "a measured one from the Crystallography Open Database", "space_group": "Cc", "cell": {"a": 9.452, "b": 17.528, "c": 8.397, "beta": 118.83}, "sites": [["C", "4a", 0, 0.059, 0], ["C", "4a", 0.0036, 0.4109, 0.7401], ["C", "4a", 0.0641, 0.3858, 0.6275], ["C", "4a", 0.1289, 0.4235, 0.9454], ["C", "4a", 0.2392, 0.0816, 0.9786], ["C", "4a", 0.2412, 0.2854, 0.0153], ["C", "4a", 0.2529, 0.1369, 0.5693], ["C", "4a", 0.2703, 0.3669, 0.9813], ["C", "4a", 0.3036, 0.1057, 0.8673], ["C", "4a", 0.3401, 0.0727, 0.1637], ["C", "4a", 0.4653, 0.1226, 0.9416], ["H", "4a", 0.0086, 0.3603, 0.3667], ["H", "4a", 0.0182, 0.1045, 0.0753], ["H", "4a", 0.0453, 0.0143, 0.0786], ["H", "4a", 0.0808, 0.4112, 0.0241], ["H", "4a", 0.1393, 0.2669, 0.9119], ["H", "4a", 0.1641, 0.1387, 0.4441], ["H", "4a", 0.1677, 0.4769, 0.9679], ["H", "4a", 0.2971, 0.0553, 0.2387], ["H", "4a", 0.3019, 0.1876, 0.6052], ["H", "4a", 0.3303, 0.2529, 0.0238], ["H", "4a", 0.3344, 0.1003, 0.5773], ["H", "4a", 0.3733, 0.3859, 0.0852], ["H", "4a", 0.3837, 0.4484, 0.4213], ["O", "4a", 0.0766, 0.0685, 0.8908], ["O", "4a", 0.1928, 0.1139, 0.6865], ["Se", "4a", 0.2899, 0.3644, 0.7576], ["Br", "4a", 0.2279, 0.2765, 0.2425]]}}, "values": {"formation_energy_eV_per_atom": -0.147, "energy_above_hull_meV_per_atom": 211, "cohesive_energy_eV_per_atom": 4.61, "band_gap_eV": 2.93, "gap_is_direct": false, "least_direct_gap_eV": 2.99, "density_g_per_cm3": 1.96, "volume_Å3_per_atom": 10.19, "magnetic_order": "none", "covalent_groups_of_non_metals_per_formula_unit": {"C11H13BrO2Se": 1}, "dimensions_of_bonding": 0, "is_polar": true, "nearest_neighbours_Å": {"C–H": 1.08, "C–O": 1.36, "C–C": 1.39, "C–Se": 1.91, "C–Br": 2.0}, "neighbours": {"C1 and C7": "3 H at 1.09 Å and 1 O at 1.42 to 1.43 Å", "C2": "3 C (2 at 1.39 and 1 at 1.50 Å)", "C3": "2 C at 1.39 Å (122° apart) and 1 Se at 1.91 Å", "C4": "2 H at 1.09 and 1.10 Å (106° apart) and 2 C at 1.50 and 1.53 Å (C–C–C 109°)", "C5 and C9": "1 O at 1.36 Å and 2 C at 1.39 to 1.41 Å", "C6": "2 H at 1.09 Å (111° apart), 1 C at 1.50 Å and 1 Br at 2.00 Å (C–C–Br 111°)", "C8": "1 H at 1.09 Å, 2 C at 1.50 and 1.53 Å (C–C–C 115°) and 1 Se at 1.99 Å", "C10 and C11": "1 H at 1.08 Å and 2 C at 1.39 Å (C–C–C 119 to 120°)", "H1, H2, H3, H4, H5, H6, H7, H8, H9, H10, H11, H12 and H13": "1 C at 1.08 to 1.10 Å", "O1 and O2": "2 C at 1.36 to 1.43 Å (117° apart)", "Se": "2 C at 1.91 and 1.99 Å (87° apart)", "Br": "1 C at 2.00 Å"}, "lowest_mixture_of_other_formulas": [{"formula": "CH4", "space_group": "I-43m", "share_of_atoms": 0.357, "formation_energy_eV_per_atom": -0.258, "structure_is_from": "the Materials Project"}, {"formula": "C", "share_of_atoms": 0.321}, {"formula": "(H3O)Br·2H2O", "space_group": "Cc", "share_of_atoms": 0.196, "formation_energy_eV_per_atom": -0.978, "structure_is_from": "the Materials Project"}, {"formula": "(H3O)Br", "space_group": "R3m", "share_of_atoms": 0.089, "formation_energy_eV_per_atom": -0.827, "structure_is_from": "the Materials Project"}, {"formula": "Se", "share_of_atoms": 0.036}], "energy_above_that_mixture_meV_per_atom": 211}, "measured": ["Measured at 100 K: a = 9.452 Å, b = 17.528 Å, c = 8.397 Å and β = 118.83° (Musalov et al., New Journal of Chemistry, 2019; COD 7059015). The relaxed volume is 6.3% smaller. In the measured cell, the relaxed fractional coordinates put every atom but H within 0.13 Å of its measured place, and every H within 0.28 Å. A measured place of H is often rough, above all where it was found with X-rays, which hardly see H and put it too near the atom that it is bonded to."], "notes_on_the_results": {"notes": ["DFT reaches this structure both by itself and after a learned potential has taken the relaxation's first steps. No distortion of lower symmetry was looked for, except any that an order of spins or orbitals brings, so the crystal may be unstable against one.", "Its volume ends 6% smaller than in the measured structure from which it began. The calculation leaves out thermal and zero-point expansion.", "The strongest bonds, judged by their lengths, form separate C₁₁H₁₃O₂SeBr groups, and the shortest contact between those is H–H at 2.26 Å. Between atoms other than H it is C–O at 3.32 Å.", "The formation energy is relative to graphite, H₂ molecules, O₂ molecules, trigonal Se and solid Br₂.", "No moments survive from a start with parallel spins.", "The band gap is indirect, from the zone-boundary point k = (0, 1, 0) to the zone-boundary point k = (0.5, 0.5, −0.5). The least direct gap lies at a point near k = (0.61, 0.04, −0.51). Here k is in the reciprocal axes of the conventional cell."]}, "run_times": {"relaxation_and_ground_state": ["The learned potential PET-MAD, first guess at the structure, which DFT may not use (56 atoms): 21 s on 4 vCPUs (Intel Xeon).", "r²SCAN+rVV10 single point, 2 runs (56 atoms, 16 k-points, spin-polarised): 13 to 14 s each on 16 vCPUs (AMD EPYC).", "r²SCAN+rVV10 relaxation, 3 runs (56 atoms): from 22 s (80 k-points, 2 steps) to 27 s (16 k-points, 11 steps) on 16 vCPUs, summing to 75 s.", "r²SCAN+rVV10 single point with band energies, 3 runs (56 atoms, 16 k-points): from 16 s (bands at 34 k-points) to 22 s (bands at 52 k-points) on 16 vCPUs (AMD EPYC), summing to 55 s.", "Together these used 43 vCPU-minutes."]}}